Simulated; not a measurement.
{"formula": "K2PtH4", "space_group": "P4_2/mnm", "property": "elastic stiffness", "method": {"name": "r²SCAN, from the stresses under strains of about 1% with the atoms relaxed, at 0 K", "program": "dft", "known_error": "In our tests of r²SCAN on semiconductors and insulators without moments, the bulk modulus was typically 6% from the measured one (167 crystals), and the shear modulus 4%, mostly too high (57)."}, "notes": ["The constants are the independent ones, in Voigt's notation, with x along a and y in the plane of a and b.", "The first three moduli are a polycrystal's, as Hill's means of Reuss's and Voigt's bounds, and they give the sound speeds and the Debye temperature. The hydrostatic bulk modulus is a single crystal's, in the limit of zero pressure. The minimum conductivity is Cahill's estimate of what vibrations alone would carry in the same solid fully disordered, at high temperature, and isn't the crystal's.", "An elastically stable crystal can still have unstable vibrations.", "The values leave out spin–orbit coupling.", "The remaining notes are on the crystal's structure and ground state.", "The gap in r²SCAN is typically 20 to 30% too narrow, by our tests.", "With spin–orbit coupling a gap in r²SCAN is usually too narrow, so it needn't be nearer the real one than the gap without."], "structure": {"cell": {"a": 5.583, "c": 8.107}, "sites": [["K", "4d", 0, 0.5, 0.25], ["Pt", "2a", 0, 0, 0], ["H", "4e", 0, 0, 0.2032], ["H", "4f", 0.2088, 0.2088, 0]], "relaxed_in": "r²SCAN", "starting_structure": "a calculated one from the Materials Project"}, "values": {"bulk_modulus_GPa": 17.8, "shear_modulus_GPa": 8.8, "young_modulus_GPa": 22.7, "poisson_ratio": 0.29, "elastically_stable": true, "elastic_constants_GPa": {"C11": 31.3, "C12": 12.8, "C13": 11.4, "C33": 27.4, "C44": 8.0, "C66": 10.1}, "density_g_per_cm3": 3.64, "hydrostatic_bulk_modulus_GPa": 17.8, "bulk_modulus_bounds_GPa": [17.8, 17.9], "shear_modulus_bounds_GPa": [8.8, 8.8], "universal_anisotropy_index": 0.03, "bulk_over_shear_modulus": 2.02, "young_moduli_along_x_y_z_GPa": [24.1, 24.1, 21.5], "linear_compressibilities_along_x_y_z_per_TPa": [16.9, 16.9, 22.5], "longitudinal_sound_speed_km_per_s": 2.85, "transverse_sound_speed_km_per_s": 1.56, "mean_sound_speed_km_per_s": 1.74, "debye_temperature_K": 197, "minimum_lattice_thermal_conductivity_W_per_m_K": 0.48}, "ground_state": {"method": "r²SCAN", "program": "dft", "energy_above_hull_meV_per_atom": 0, "magnetic_order": "none"}, "run_times": {"this_property": ["r²SCAN relaxation in a fixed cell for the elastic constants, 4 runs (14 atoms, 72 k-points): from 8 s to 11 s (both of those: 4 steps) on 16 vCPUs (AMD EPYC), summing to 38 s.", "r²SCAN relaxation in a fixed cell for the elastic constants (14 atoms, 72 k-points, 1 step): 13 s on 4 vCPUs (AMD EPYC).", "Together these used 11 vCPU-minutes."]}}